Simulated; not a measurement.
{"property": "formation energy and charge levels of a defect in a 2D semiconductor or insulator", "host": "monolayer MoS₂ (2H) under 2% biaxial tension", "formula": "MoS2", "defect": "Ge on a site of S", "symbol": "Ge_S", "series": ["Atoms on a site of S, in monolayer MoS₂ under 2% biaxial tension, with what is put in changing", "Ge_S in monolayer MoS₂, with the biaxial strain changing"], "method": "Plane-wave PAW DFT in our DFT code, on a free-standing monolayer that repeats only in its plane, with no symmetry and no vibrations. r²SCAN+rVV10 made 82 rough relaxations in a cell of 48 sites at one k-point, from different sites, remade bonds, random moves and net spins, and from the lowest neutral shapes among 120 relaxations in a learned potential. The search had no starts from the learned potential PET-MAD. In 3,051 other cases its starts gave a neutral form over 0.1 eV (4% of a typical gap) below the other first starts' in 1.0%, and such a form of another defect in 2.4%. That test covered only neutral states. r²SCAN+rVV10 relaxed the lowest few at each charge in the main cell of 108 sites at Γ, and HSE06, which has no dispersion here, relaxed the lowest few of those, and each charge's shape at the next. r²SCAN+rVV10 also tried HSE06's lowest. rev-vdW-DF2 relaxed only r²SCAN+rVV10's lowest, or failing that HSE06's. Each of these three functionals has its own lattice, which is strained and held. Forces were brought under 0.025 eV/Å. The charges from −2 to +2 were tried. The screened hybrid is a single point on HSE06's structure. It is r²SCAN with a share of exact exchange that follows the sheet's calculated screening, from 6% at short range to 100% at long range. Spin–orbit coupling is only in the values that name it, which are single points with any moment along the normal. Each listed charge's lowest state in the main cell was tested by our DFT code's search for lower electronic states. A charged cell is corrected to a lone defect by our own form of the dielectric-slab correction (after Komsa and others, Phys. Rev. X 4, 031044), with r²SCAN+rVV10's static polarisabilities and the far atoms' potentials.", "lab_check_and_known_error": "This kind missed its lab check for levels, sites and ionisation energies, and passed it for the type of doping. The levels were measured by tunnelling in Mo and W dichalcogenides on substrates, while these sheets are free, and are themselves uncertain by 0.1 to 0.35 eV. With spin–orbit shifts added, HSE06's one-electron levels missed 21 measured depths by 0.30 eV on average (14% of the gap, against a mark of 10%), mostly by being shallower, and ordered 87% of clearly different pairs rightly. Its charge transition levels missed 12 by 0.29 eV (15%), the screened hybrid's by 0.27 (14%), and both ordered only 55% rightly. HSE06 had the measured type of doping in 24 of 26 cases, and the site, shape or spin in 10 of 14, some of them measured on thicker crystals, and two hosts' ionisation energies missed by 3% on average. Before doubtful measurements were set aside those were 25 of 29, 10 of 15 and, for three hosts, 6%. No formation energy was checked against a measurement. In r²SCAN+rVV10, and mostly in Mo and W dichalcogenides, a cell about twice as large moved formation energies and levels by 0.02 eV on average (under 1% of the mean energy or gap), though a shallow carrier's can move by 0.2. In that functional VASP repeated 49 formation energies to 0.02 eV on average (0.7% of their mean size), and 99 levels to under 0.01 eV (0.3% of the gap). In 59 cases from across this kind, a search with three times the starts found an HSE06 state that was over 0.1 eV lower (4% of a typical gap) at 10 of 195 charges, by up to 0.85 eV, though at none in a Mo or W dichalcogenide.", "definitions": "A defect counts as named while its guests stay near their sites and no other atom leaves its own by most of a bond. Other defects of the same atoms, such as swaps, weren't searched in full. Charge transition levels are thermodynamic, between the lowest shapes and spins found at each charge, and include the weakly screened energy of charging a sheet in vacuum. Of the band gaps, only the screened hybrid's and G₀W₀'s have that energy too, so a level just beyond another method's edge (a negative depth) can be inside a free sheet's gap. The screened hybrid's depths can be a few tenths of an eV too large, as its gap is mostly wider than G₀W₀'s and lacks spin–orbit coupling. A substrate or a dielectric would narrow the gap, and make donors and acceptors shallower. A carrier spreads over the cell if its mean weight on the outer half of the atoms is over 60% of that on all. A charge that is only such a carrier isn't counted, and a method that doesn't hold a charge has no value for its levels. A defect that is positive at mid-gap acts as a donor, and one that is negative as an acceptor, while a neutral one may still be a deep trap. There two charges are given where a level lies within 0.1 eV, and a neutral defect's spread carrier counts as given up. The screening length is 2π times the in-plane polarisability. One-electron levels are Kohn–Sham eigenvalues above that method's valence band, aligned by the far atoms with no charge correction. They're among the ten bands on either side of the last filled one, less those that spread over the cell. Without spin or spin–orbit coupling each holds two electrons. HSE06's solid reservoirs have r²SCAN+rVV10's cells, which are scaled to its own minimum unless they hold layers, chains or molecules. In a limit that is rich in one of the host's elements, the monolayer sets the other's, and no further compound is considered. A method in which the monolayer is unstable against its elements has no such limits. Heights count from the bent sheet, and nearest atoms are in Å from the defect's middle, with z along the normal. Moments are Hirshfeld's. A small v is a vacancy.", "notes": ["In HSE06 the level to the charge +2 lies well inside the valence band, and isn't listed."], "host_values": {"lattice_constants_Å": {"HSE06": [3.213], "r²SCAN+rVV10": [3.236], "rev-vdW-DF2": [3.233]}, "bonds_in_HSE06_Å": {"Mo–S": [2.4]}, "band_gap_eV": {"HSE06": 1.75, "screened hybrid": 2.24, "r²SCAN+rVV10": 1.29, "rev-vdW-DF2": 1.31, "r²SCAN+rVV10 with spin–orbit coupling": 1.29}, "valence_band_from_the_vacuum_eV": {"HSE06": -6.28, "screened hybrid": -6.51, "r²SCAN+rVV10": -6.02, "rev-vdW-DF2": -6.06, "r²SCAN+rVV10 with spin–orbit coupling": -6.01}, "static_screening_length_in_r²SCAN+rVV10_Å": 43.9, "formation_energy_eV_per_formula_unit": {"HSE06": -2.88, "r²SCAN+rVV10": -2.74, "rev-vdW-DF2": -2.64}}, "formation_energy_when_neutral_eV": {"from diamond-structure Ge and α-S": {"HSE06": 3.35, "r²SCAN+rVV10": 3.39, "rev-vdW-DF2": 3.2}, "on the two limits": "They are lower bounds, since a guest's own compounds with the host's elements may form first, which can raise them by several eV.", "Mo-rich, with Ge from diamond-structure Ge": {"HSE06": 1.91, "r²SCAN+rVV10": 2.02, "rev-vdW-DF2": 1.88}, "S-rich, with Ge from diamond-structure Ge": {"HSE06": 3.35, "r²SCAN+rVV10": 3.39, "rev-vdW-DF2": 3.2}}, "charge_with_the_Fermi_level_at_mid_gap": {"HSE06": "0 or -1", "screened hybrid": "0 or -1", "r²SCAN+rVV10": "0 or -1", "rev-vdW-DF2": "0"}, "charges_stable_within_the_gap": {"HSE06": [0, -1], "screened hybrid": [1, 0, -1]}, "charge_transition_levels": [{"transition": "(+1/0)", "caution": "Some of these results are doubtful; see the notes after them.", "from_the_vacuum_eV": {"HSE06": -6.43, "screened hybrid": -6.34, "r²SCAN+rVV10": -6.48, "rev-vdW-DF2": -6.33, "r²SCAN+rVV10 with spin–orbit coupling": -6.48}, "above_the_valence_band_eV": {"HSE06": -0.16, "screened hybrid": 0.17, "r²SCAN+rVV10": -0.47, "rev-vdW-DF2": -0.27, "r²SCAN+rVV10 with spin–orbit coupling": -0.47}, "below_the_conduction_band_eV": {"HSE06": 1.91, "screened hybrid": 2.07, "r²SCAN+rVV10": 1.76, "rev-vdW-DF2": 1.58, "r²SCAN+rVV10 with spin–orbit coupling": 1.76}, "notes_on_the_results": {"caution": ["At the charge +1 the carrier is lower when spread over the cell in r²SCAN+rVV10, where a higher state that holds it is counted."]}}, {"transition": "(0/-1)", "from_the_vacuum_eV": {"HSE06": -5.31, "screened hybrid": -5.38, "r²SCAN+rVV10": -5.31, "rev-vdW-DF2": -5.29, "r²SCAN+rVV10 with spin–orbit coupling": -5.31}, "above_the_valence_band_eV": {"HSE06": 0.97, "screened hybrid": 1.12, "r²SCAN+rVV10": 0.7, "rev-vdW-DF2": 0.76, "r²SCAN+rVV10 with spin–orbit coupling": 0.7}, "below_the_conduction_band_eV": {"HSE06": 0.78, "screened hybrid": 1.11, "r²SCAN+rVV10": 0.59, "rev-vdW-DF2": 0.55, "r²SCAN+rVV10 with spin–orbit coupling": 0.59}}, {"transition": "(-1/-2)", "from_the_vacuum_eV": {"HSE06": -4.07, "screened hybrid": -4.07, "r²SCAN+rVV10": -4.08, "rev-vdW-DF2": -4.25, "r²SCAN+rVV10 with spin–orbit coupling": -4.08}, "above_the_valence_band_eV": {"HSE06": 2.21, "screened hybrid": 2.43, "r²SCAN+rVV10": 1.93, "rev-vdW-DF2": 1.81, "r²SCAN+rVV10 with spin–orbit coupling": 1.93}, "below_the_conduction_band_eV": {"HSE06": -0.46, "screened hybrid": -0.2, "r²SCAN+rVV10": -0.64, "rev-vdW-DF2": -0.5, "r²SCAN+rVV10 with spin–orbit coupling": -0.64}}], "agreement_of_the_methods": "HSE06, r²SCAN+rVV10 and rev-vdW-DF2 agree on the sign of the formation energy from the elements, and span 0.19 eV, or 6% of the largest. HSE06, screened hybrid, r²SCAN+rVV10 and rev-vdW-DF2 agree on its charge at mid-gap, though a level lies close to there. From the vacuum, the 4 functionals' (+1/0) levels span 0.15 eV, or 9% of HSE06's gap. From the vacuum, the 4 functionals' (0/-1) levels span 0.09 eV, or 5% of HSE06's gap. From the vacuum, the 4 functionals' (-1/-2) levels span 0.18 eV, or 10% of HSE06's gap.", "states": [{"charge": 1, "method": "HSE06", "net_spin_μB": 1, "structure": "One Ge lies 0.70 Å outwards and 0.64 Å sideways from a site of S, with 2 S at 2.70 Å and 2 Mo at 2.81 Å. From it, that site's other neighbours are 1 Mo at 3.33 Å.", "largest_moments_μB": ["Mo 0.41", "Mo 0.40", "Ge 0.12", "Mo -0.09"], "Bader_charges_e": ["Ge +0.47"], "one_electron_levels_in_the_gap_eV": {"HSE06": ["0.89: up, empty, 59% on Mo, 27% on S, 14% on Ge", "0.92: down, empty, 59% on Mo, 27% on S, 14% on Ge", "0.96: down, empty, 56% on Mo, 27% on S, 17% on Ge"], "r²SCAN+rVV10 with spin–orbit coupling": ["0.40 (×2): empty", "0.44: empty"]}, "charge_correction_eV": 0.76, "nearest_atoms": ["Ge 0.00 0.00 2.19", "Mo 2.12 1.23 -0.06", "Mo -1.04 1.27 -0.10", "Mo 0.57 -1.53 -0.10", "S -1.02 -2.39 1.51", "S -2.59 0.33 1.51", "S 0.55 0.33 -1.59", "S 2.11 3.05 1.49", "S 3.69 0.31 1.49", "S -1.03 3.08 1.48", "S 2.14 -2.42 1.48"]}, {"charge": 0, "method": "HSE06", "net_spin_μB": 0, "structure": "One Ge lies 0.21 Å inwards from a site of S, with 3 Mo at 2.45 Å and 1 S at 2.64 Å.", "Bader_charges_e": ["Ge +0.22"], "one_electron_levels_in_the_gap_eV": {"HSE06": ["1.36: empty, 42% on Ge, 34% on Mo, 24% on S"], "r²SCAN+rVV10 with spin–orbit coupling": ["0.85 (×2): empty"]}, "nearest_atoms": ["Ge 0.00 0.00 1.35", "Mo 1.78 1.02 0.02", "Mo 0.00 -2.05 0.02", "Mo -1.78 1.03 0.02", "S 0.00 0.00 -1.29", "S 1.63 -2.85 1.56", "S 3.29 0.01 1.56", "S -1.63 -2.85 1.56", "S 1.65 2.84 1.56", "S -3.29 0.01 1.56", "S -1.65 2.84 1.56"], "next_states_found": [{"higher_by_eV": {"HSE06": 0.12}, "net_spin_μB": 2, "structure": "One Ge lies 0.55 Å outwards from a site of S, with 3 Mo at 2.81 Å."}, {"higher_by_eV": {"HSE06": 0.19}, "net_spin_μB": 2, "structure": "One Ge lies 0.18 Å outwards and 0.12 Å sideways from a site of S, with 3 Mo at 2.54 (×2) and 2.67 Å."}]}, {"charge": -1, "method": "HSE06", "net_spin_μB": 1, "structure": "One Ge lies 0.10 Å outwards from a site of S, with 3 Mo at 2.54 Å.", "largest_moments_μB": ["Ge 0.56", "Mo 0.09", "Mo 0.09", "Mo 0.09"], "Bader_charges_e": ["Ge +0.09"], "one_electron_levels_in_the_gap_eV": {"HSE06": ["0.02 (×2): up, filled, 65% on Mo, 26% on S, 9% on Ge", "0.11: up, filled, 53% on Mo, 30% on S, 17% on Ge", "0.13 (×2): down, filled, 60% on Mo, 26% on S, 14% on Ge", "1.59: down, empty, 45% on Ge, 34% on Mo, 21% on S"], "r²SCAN+rVV10 with spin–orbit coupling": ["0.04 (×2): filled", "0.14 (×2): filled", "1.12: empty"]}, "charge_correction_eV": 0.71, "nearest_atoms": ["Ge 0.00 0.00 1.63", "Mo 0.00 -1.93 -0.02", "Mo 1.67 0.96 -0.02", "Mo -1.67 0.97 -0.02", "S 0.00 0.00 -1.45", "S 1.61 -2.80 1.53", "S 3.23 0.00 1.53", "S -1.61 -2.80 1.53", "S 1.62 2.80 1.53", "S -3.23 0.00 1.53", "S -1.62 2.80 1.53"], "next_states_found": [{"higher_by_eV": {"HSE06": 0.21}, "net_spin_μB": 1, "structure": "One Ge lies 0.42 Å outwards and 0.12 Å sideways from a site of S, with 3 Mo at 2.69 (×2) and 2.79 Å."}]}, {"charge": -2, "method": "HSE06", "net_spin_μB": 0, "structure": "One Ge lies 0.33 Å outwards from a site of S, with 3 Mo at 2.66 Å.", "Bader_charges_e": ["Ge +0.04"], "one_electron_levels_in_the_gap_eV": {"HSE06": ["0.14: filled, 58% on Mo, 41% on S", "0.57 (×2): filled, 56% on Mo, 26% on S, 18% on Ge", "0.62: filled, 48% on Ge, 34% on Mo, 18% on S"], "r²SCAN+rVV10 with spin–orbit coupling": ["0.13 (×2): filled", "0.50 (×2): filled", "0.54 (×2): filled", "0.62 (×2): filled"]}, "charge_correction_eV": 2.98, "nearest_atoms": ["Ge 0.00 0.00 1.83", "Mo 1.63 0.94 -0.05", "Mo 0.00 -1.88 -0.05", "Mo -1.62 0.94 -0.05", "S 0.00 0.00 -1.53", "S 1.60 -2.76 1.51", "S 3.19 0.00 1.51", "S 1.59 2.76 1.51", "S -1.59 -2.76 1.51", "S -1.59 2.76 1.51", "S -3.19 0.00 1.51"]}], "lowest_neutral_shapes_of_the_search": [{"method": "r²SCAN+rVV10, roughly, in the small cell", "above_the_lowest_eV": 0.0, "net_spin_μB": 0, "structure": "One Ge lies 0.22 Å inwards from a site of S, with 3 Mo at 2.45 Å and 1 S at 2.66 Å."}, {"method": "r²SCAN+rVV10, roughly, in the small cell", "above_the_lowest_eV": 0.11, "net_spin_μB": 2, "structure": "One Ge lies 0.53 Å outwards from a site of S, with 3 Mo at 2.80 Å."}, {"method": "r²SCAN+rVV10, roughly, in the small cell", "above_the_lowest_eV": 0.14, "net_spin_μB": 2, "structure": "One Ge lies 0.16 Å outwards and 0.09 Å sideways from a site of S, with 3 Mo at 2.52, 2.59 and 2.63 Å."}], "run_times": ["r²SCAN+rVV10 single point in our DFT code (48 atoms): 21 s on 4 vCPUs (Intel Xeon).", "r²SCAN+rVV10 rough relaxations of the search, up to eight in turn, in our DFT code, 21 runs (48 atoms): 47 to 825 s each on 4 vCPUs (AMD EPYC 9755).", "relaxations with a learned potential, and not DFT (48 atoms): 4 s on one shared H100.", "r²SCAN+rVV10 single point in our DFT code, 7 runs (108 atoms): 36 to 196 s each on 16 vCPUs (AMD EPYC 9755, Intel Xeon, Intel Xeon 6975P-C).", "r²SCAN+rVV10 relaxation in our DFT code, 16 runs (108 atoms): 66 to 396 s each on 16 vCPUs (AMD EPYC 9755).", "HSE06 single point in our DFT code (108 atoms): 9 s on one H200.", "HSE06 relaxation in our DFT code, 17 runs (108 atoms): 11 to 31 s each on one H100.", "HSE06 search for a lower electronic state in our DFT code, 6 runs (108 atoms): 28 to 44 s each on one H100.", "r²SCAN+rVV10 search for a lower electronic state in our DFT code, 6 runs (108 atoms): 336 to 664 s each on 16 vCPUs (AMD EPYC 9755, Intel Xeon 6975P-C).", "screened hybrid single point in our DFT code (108 atoms): 485 s on 16 vCPUs (AMD EPYC).", "screened hybrid single point with a search for a lower electronic state in our DFT code, 5 runs (108 atoms): 31 to 77 s each on one H100.", "rev-vdW-DF2 single point in our DFT code (108 atoms): 69 s on 16 vCPUs (Intel Xeon).", "rev-vdW-DF2 relaxation with a search for a lower electronic state in our DFT code, 5 runs (108 atoms): 87 to 311 s each on 16 vCPUs (AMD EPYC 9755).", "r²SCAN+rVV10 spin–orbit single point in our DFT code (108 atoms): 188 s on 32 vCPUs (Intel Xeon).", "r²SCAN+rVV10 spin–orbit single point with a search for a lower electronic state in our DFT code, 5 runs (108 atoms): 16 to 33 s each on one H100."]}